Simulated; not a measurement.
{"formula": "Ag2CdGeS4", "space_group": "I-42m", "property": "surface energy and band edges", "of": {"face": "(1 0 3)", "terminations": ["half a plane of Ag, with S at 0.41 Å beneath it as cut", "half a plane of Ag, with S at 0.57 Å beneath it as cut"]}, "method": {"name": "r²SCAN on a slab", "program": "dft"}, "notes": ["The cut leaves half of one plane on each side, and a face that ends in a whole plane can have very different values.", "The cut breaks 7.0 Ag–S (2.54 Å), 1.7 Cd–S (2.57 Å) and 1.7 Ge–S (2.24 Å) bonds per nm², for the two new faces together.", "The slab's two sides differ, so its energy and stress are their means, and any pair of numbers is in the order of the terminations.", "The slab is bare and stoichiometric. A learned potential (PET-OMat) chose its cut.", "The remaining notes are on the crystal's structure and ground state.", "r²SCAN puts Cu's and Ag's filled d levels too high, so such a compound's gap is typically 0.6 to 1.1 eV too narrow, and can close."], "caution": "Some of these results are doubtful; see the notes after them.", "structure": {"cell": {"a": 5.607, "c": 11.712}, "sites": [["Ag", "4d", 0, 0.5, 0.25], ["Cd", "2a", 0, 0, 0], ["Ge", "2b", 0, 0, 0.5], ["S", "8i", 0.2248, 0.2248, 0.3848]], "relaxed_in": "r²SCAN", "starting_structure": "a calculated one from the Alexandria database", "slab": {"atoms": 96, "thickness_A": 19.2, "surface_cell": {"a": 10.62, "b": 11.21, "gamma": 74.7}}}, "values": {"mean_surface_energy_J_per_m2": null, "ionisation_energy_eV": null, "electron_affinity_eV": null}, "ground_state": {"method": "r²SCAN", "program": "dft", "energy_above_hull_meV_per_atom": 15, "magnetic_order": "none"}, "notes_on_the_results": {"notes": ["As cut, the slab has an electric field inside, from a polar cut or from charge that passes between its sides, and it wasn't relaxed. Another termination of this face needn't have one. Such a field tilts a slab's levels, and makes its energy depend on its thickness. So its figures are unreliable, and none is given as a value.", "The remaining notes are on the crystal's structure and ground state.", "The crystal lies 15 meV per atom above another structure of this formula, one from the Materials Project in space group Pna2_1."], "on_the_method": {"known_error": "None applies, since it gives no value."}}, "run_times": {"this_property": ["The learned potential PET-OMat, first guess at the structure, which DFT may not use (8 atoms): 11 s on 4 vCPUs (AMD EPYC).", "The learned potential PET-OMat, screening and relaxations of candidate slabs, 3 runs (at most 128 atoms): from 86 s (1 face) to 6.5 min (13 faces) on 16 vCPUs (AMD EPYC), summing to 9.7 min.", "r²SCAN relaxation in a fixed cell, 8 runs (cell with vacuum): from 18 s (24 atoms, 16 k-points, 5 steps) to 2.1 min (64 atoms, 12 k-points, 7 steps) on 16 vCPUs (AMD EPYC), summing to 8.3 min.", "r²SCAN single point, 6 runs: from 20 s (8 atoms, 150 k-points) to 51 s (24 atoms, 25 k-points, cell with vacuum) on 4 vCPUs (AMD EPYC), summing to 3.6 min.", "r²SCAN single point, 18 runs: from 13 s (32 atoms, 6 k-points, cell with vacuum) to 6.3 min (96 atoms, 30 k-points, cell with vacuum) on 16 vCPUs, summing to 22 min.", "r²SCAN single point with band energies, 4 runs (cell with vacuum): from 34 s (32 atoms, 25 k-points, bands at 28 k-points) to 2.0 min (64 atoms, 12 k-points, bands at 17 k-points) on 16 vCPUs (AMD EPYC), summing to 5.9 min.", "r²SCAN single point with band energies, 2 runs (8 atoms, bands at 1 k-point): 10 s (75 k-points) and 11 s (5×5×5 k-mesh) on 4 vCPUs (AMD EPYC).", "HSE06 single point with band energies (8 atoms, 75 k-points, bands at 2 k-points): 18 s on 16 vCPUs (AMD EPYC).", "HSE06 single point, 4 runs (cell with vacuum): from 45 s (24 atoms, 9 k-points) to 3.5 min (48 atoms, 6 k-points) on 16 vCPUs (AMD EPYC), summing to 8.8 min.", "Together these used 15 vCPU-hours.", "These runs were for 5 cuts of its faces together."]}}